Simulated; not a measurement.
{"formula": "Li2SrGeS4", "space_group": "I-42m", "property": "band gap under pressure", "method": {"name": "r²SCAN, from cells of slightly less and more volume with the shape and atoms relaxed, at 0 K", "program": "dft", "known_error": "In our tests of r²SCAN on nine mostly stiff crystals without moments, the gap's dE/d ln V was on average 1.0 eV from the measured one and its dE/dP 7 meV per GPa, though a soft crystal's error per GPa can be many times that."}, "notes": ["The remaining notes are on the crystal's structure and ground state.", "The gap in r²SCAN is typically 20 to 30% too narrow, by our tests."], "caution": "Some of these results are doubtful; see the notes after them.", "structure": {"cell": {"a": 6.56, "c": 7.822}, "sites": [["Li", "4d", 0, 0.5, 0.25], ["Sr", "2a", 0, 0, 0], ["Ge", "2b", 0, 0, 0.5], ["S", "8i", 0.1959, 0.1959, 0.3379]], "relaxed_in": "r²SCAN", "starting_structure": "a measured one from the Crystallography Open Database"}, "values": {"gap_slope_with_pressure_meV_per_GPa": -21.9, "gap_slope_with_log_volume_eV": 0.96, "least_direct_gap_slope_with_log_volume_eV": 0.96, "hydrostatic_bulk_modulus_GPa": 43.8}, "ground_state": {"method": "r²SCAN", "program": "dft", "energy_above_hull_meV_per_atom": 0, "band_gap_eV": 2.56, "magnetic_order": "none"}, "notes_on_the_results": {"notes": ["With 2% less and more volume (steps of 0.02 in ln V), and the shape and atoms relaxed, the pressure changes by +0.91 and −0.84 GPa, which is a bulk modulus of 43.8 GPa. Each 1% of volume changes a by 0.24% and c by 0.51%.", "The r²SCAN gap changes by −19 meV when squeezed and by +19 meV when stretched, so dE/d ln V is 0.96 eV and dE/dP is −21.9 meV per GPa.", "The gap stays direct, so the least direct gap has nearly the same slope.", "A slope of under 1 eV in the volume is within the method's error, so even its sign is unsure."]}, "run_times": {"this_property": ["r²SCAN relaxation in a fixed cell, 5 runs (8 atoms, 6×6×6 k-mesh): from 12 s (2 steps) to 37 s (3 steps) on 4 vCPUs (AMD EPYC), summing to 1.7 min.", "r²SCAN single point with band energies, 3 runs (8 atoms, 75 k-points, bands at 37 k-points): 14 to 15 s each on 4 vCPUs (AMD EPYC), summing to 43 s.", "Together these used 9.7 vCPU-minutes."]}}